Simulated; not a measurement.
{"formula": "LaF3", "space_group": "P-3c1", "property": "surface energy and band edges", "of": {"face": "(0 0 0 1)", "termination": "3 F, with F at 0.75 Å beneath it as cut"}, "method": {"name": "r²SCAN on a slab, with HSE06 for the band edges that are marked so", "program": "dft", "known_error": "In our tests on ten faces, ionisation energies were on average 0.4 eV off in HSE06 and 0.8 in r²SCAN, and up to 1.1 and 1.7 too low (MgO), and seven faces' affinities 0.3 and 0.4 eV off on average, and up to 0.9 and 1.2; the surface energy is untested."}, "notes": ["The band edges are the crystal's own, and leave out the face's states in the gap.", "The cut breaks 13.4 La–F (2.46 Å) bonds per nm², for the two new faces together.", "The slab is bare and stoichiometric. A learned potential (PET-OMat) chose its cut and starting positions, from which r²SCAN relaxed it, with its middle held. A reconstruction may have been missed.", "The remaining notes are on the crystal's structure and ground state.", "The gap of a halide in r²SCAN is typically 25 to 35% too narrow, by our tests."], "caution": "Some of these results are doubtful; see the notes after them.", "structure": {"cell": {"a": 7.184, "c": 7.35}, "sites": [["La", "6f", 0.3419, 0, 0.25], ["F", "2a", 0, 0, 0.25], ["F", "4d", "1/3", "2/3", 0.1828], ["F", "12g", 0.0562, 0.3678, 0.9187]], "relaxed_in": "r²SCAN", "starting_structure": "a measured one from the Crystallography Open Database", "slab": {"atoms": 72, "thickness_A": 22.0, "surface_cell": {"a": 7.18, "b": 7.18, "gamma": 120.0}}}, "values": {"surface_energy_J_per_m2": 0.57, "ionisation_energy_eV": 9.2, "electron_affinity_eV": 2.14, "ionisation_energy_hse06_eV": 10.24, "electron_affinity_hse06_eV": 0.46, "gap_at_face_eV": 6.85, "filled_surface_states_above_valence_top_eV": 0.21, "tensile_surface_stress_averaged_over_directions_N_per_m": 1.5, "outer_atoms_move_out_from_slab_middle_A": {"F": -0.07}}, "measured": ["Measured on LaF3 (P-3c1): ionisation energy 11.7 eV (film, ultraviolet photoemission threshold)."], "ground_state": {"method": "r²SCAN", "program": "dft", "energy_above_hull_meV_per_atom": 0, "magnetic_order": "none"}, "notes_on_the_results": {"notes": ["The gap is wider than any in our tests, so the band edges may be off by more than in those."]}, "run_times": {"this_property": ["The learned potential PET-OMat, first guess at the structure, which DFT may not use (24 atoms): 10 s on 4 vCPUs (AMD EPYC).", "The learned potential PET-OMat, screening and relaxations of candidate slabs, 3 runs (at most 128 atoms): from 2.0 min (1 face) to 12 min (12 faces) on 16 vCPUs (AMD EPYC), summing to 16 min.", "r²SCAN relaxation in a fixed cell, 6 runs (cell with vacuum): from 20 s (48 atoms, 9 k-points, 7 steps) to 1.7 min (120 atoms, 6 k-points, 8 steps) on 16 vCPUs (AMD EPYC), summing to 4.4 min.", "r²SCAN single point, 6 runs: from 10 s (24 atoms, 36 k-points) to 29 s (48 atoms, 4 k-points, cell with vacuum) on 4 vCPUs (AMD EPYC), summing to 1.8 min.", "r²SCAN single point, 6 runs (cell with vacuum): from 13 s (48 atoms, 9 k-points) to 52 s (120 atoms, 6 k-points) on 16 vCPUs (AMD EPYC), summing to 2.5 min.", "r²SCAN single point with band energies, 3 runs (cell with vacuum): from 26 s (72 atoms, 9 k-points, bands at 8 k-points) to 2.0 min (120 atoms, 6 k-points, bands at 17 k-points) on 16 vCPUs (AMD EPYC), summing to 3.4 min.", "r²SCAN single point with band energies, 2 runs (24 atoms, bands at 1 k-point): 10 s (18 k-points) and 10 s (3×3×3 k-mesh) on 4 vCPUs (AMD EPYC).", "HSE06 single point (24 atoms, 18 k-points): 18 s on 16 vCPUs (AMD EPYC).", "HSE06 single point, 2 runs (48 atoms, 4 k-points, cell with vacuum): 8.2 to 19 min each on 16 vCPUs (AMD EPYC).", "HSE06 single point (72 atoms, 4 k-points, cell with vacuum): 1.9 min on 16 vCPUs (AMD EPYC).", "Together these used 15 vCPU-hours.", "These runs were for 3 cuts of its faces together."]}}